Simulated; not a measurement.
{"material": "amorphous WO₃", "defect": "interstitial Li", "method": "These results are calculated by density functional theory, in the hybrid HSE06 unless a key names another functional. The film is modelled by 6 periodic cells, with no surface, which were chosen from 7 for a low energy and a wide gap. First the learned potential PET-MAD-S 1.6 quenched them from the melt at about 70 K/ps, with springs to keep hot anions from pairing. r²SCAN then aged each by keeping whichever of over 100 local disturbances lowered it, and r²SCAN+rVV10 relaxed it to zero stress. Plain r²SCAN then relaxed its atoms once more. Each site is a random hollow of a cell. The film only relaxes about the defect, and isn't melted or annealed with it, so an impurity that was there during growth may be bonded otherwise. The search can move the defect by a bond or more, and to another place at each charge. Our plane-wave PAW DFT code relaxed each charge at fixed volume and spin, first in r²SCAN (500 eV) from distorted starts and from the neighbouring charges' structures, and then in HSE06 (450 eV) from the best of those, at Γ. Spin–orbit coupling and zero-point motion are left out. Charged cells have Kumagai and Oba's correction, and vertical levels that of Gake et al., both in our own code, with the film's dielectric constants from perturbation theory in r²SCAN, at Γ in one to three of its cells.", "known_error": "In our tests, mostly on vacancies, H and main-group guests in oxides and nitrides, a site's thermodynamic level in HSE06 moved by 0.05 eV in VASP at the same structures (root mean square), by 0.2 in a cell four times as large, and by 0.2 with 60% more starts, which moved a mean of six sites by 0.1. Most hardly moved, and a few by 1 eV or more. Those starts moved HSE06's vertical levels by 0.4 eV, and formation energies in both HSE06 and r²SCAN by 0.2, apart from two sites in Si₃N₄. Where we compared them, HSE06's gaps of such cells lay from about 1.5 eV under measured ones (SiO₂ and AlN) to about 1 over (Nb₂O₅), so whether a level near an edge is in a real film's gap isn't settled.", "check_against_measurements": "In HSE06, eleven vertical levels in amorphous oxides were 0.9 eV from measured absorption, photoemission and detrapping energies (root mean square), which misses our bar of 0.6, though an absorption also has the attraction that these leave out. The error in a change was 1.2 eV, against 2.1 for predicting none. HSE06's thermodynamic levels in two silicate glasses failed against redox potentials in melts: under 80% of pairs were in order, and changes were worse than predicting none. A melt compensates each charge and these cells don't, and the errors follow the defect's charge, by about 1 eV for each unit.", "definitions": "A level is the Fermi level at which two relaxed charges are equal in energy, whatever barrier lies between them. A vertical level keeps the atoms of its first charge, and has no attraction between electron and hole. Each method's edges are its own highest filled and lowest empty levels of the same cell with nothing added. They can be tail states, and they and the film's own traps can lie on the miscoordinated atoms that a fast quench leaves. U is the level at which a charge gains an electron less that at which it loses one. It is given only at sites where every carrier is on or beside the defect, and the spin on the Li changes in both steps with no bond between anions made or broken, so its mean needn't be the difference of the mean levels. A carrier counts as spread if under about half of it lies in a sphere of 15 atoms' volume. So small a cell can't hold a shallow, hydrogen-like state. A state with no unpaired electron is spin-restricted. Each method has its own state of each charge, which is the lowest that it found, except that one with a spread carrier has to be 0.7 eV lower to count, and one with a carrier trapped elsewhere 0.5 eV. Charges that weren't tried can be lower, as the film itself can trap further carriers. A bond is any contact within 0.45 Å of the covalent radii's sum that no third atom bridges at over 80°. Formation energies have the Fermi level at the method's own valence edge, and exchange atoms with bcc Li. They leave out what the glass itself gained, where undoing the defect shows a gain. If the Li held all the change, its formal valence would be the charge. An atom's spin or share is that in its Voronoi cell.", "charges_tried": ["+1", "0"], "site": "2 of 6", "place_angstrom": [0.01, 5.59, 0.82], "the_host_cells_atoms_by_number_of_bonds_in_r2scan": {"O": {"1": 19, "2": 58, "3": 4}, "W": {"5": 15, "6": 12}}, "structure_before_relaxing_made_from_the_r2scan_host": {"lattice_angstrom": [[9.794, -2.125, -1.981], [-2.135, 13.825, -0.435], [-2.049, -0.356, 15.87]], "positions_angstrom": {"O1": [0.78, 3.39, 9.56], "O2": [3.49, 8.09, 4.12], "O3": [7.04, 2.74, 9.49], "O4": [1.78, 6.83, 13.03], "O5": [-0.27, 7.88, 4.5], "O6": [2.2, 2.24, 11.39], "O7": [0.36, 8.74, 12.01], "O8": [5.17, 2.15, 13.73], "O9": [0.74, 8.05, 9.53], "O10": [2.7, 1.98, 8.86], "O11": [0.16, 4.12, 12.23], "O12": [7.6, 4.04, 3.63], "O13": [1.6, 5.73, 10.34], "O14": [3.06, 12.86, 13.17], "O15": [6.7, 0.85, 7.59], "O16": [-3.79, 3.27, 6.78], "O17": [1.76, 8.35, 6.34], "O18": [1.14, 0.55, 2.62], "O19": [4.11, 7.85, 7.88], "O20": [4.82, 11.45, 7.98], "O21": [-0.67, 11.83, 12.25], "O22": [6.52, 8.84, 3.23], "O23": [2.65, 3.65, 4.34], "O24": [5.3, 9.58, 9.91], "O25": [6.31, 9.47, 0.43], "O26": [5.66, 7.58, 5.26], "O27": [7.62, 1.53, 2.69], "O28": [-0.51, 7.17, 7.31], "O29": [4.57, 9.78, -1.5], "O30": [6.61, 11.49, 11.21], "O31": [6.63, 1.05, 11.46], "O32": [2.16, 10.66, 11.9], "O33": [4.09, 12.03, 10.43], "O34": [2.71, 9.66, 9.32], "O35": [6.29, 10.6, 5.08], "O36": [6.04, -1.4, 5.83], "O37": [7.24, 10.96, 8.69], "O38": [0.91, 2.49, 6.71], "O39": [-0.95, 12.37, 6.04], "O40": [4.49, 6.76, 13.22], "O41": [4.12, 0.53, 11.91], "O42": [4.49, 6.75, 10.45], "O43": [-1.43, 12.28, 0.73], "O44": [1.27, 5.13, 7.83], "O45": [3.73, 10.32, 1.22], "O46": [3.11, 4.63, 12.0], "O47": [-1.84, 11.45, 8.54], "O48": [4.05, 9.77, 6.14], "O49": [-1.33, 9.64, 6.51], "O50": [4.67, 7.76, 1.75], "O51": [3.35, -2.22, 14.69], "O52": [6.8, 6.34, 3.0], "O53": [5.23, 2.81, 2.49], "O54": [-1.17, 12.67, 15.07], "O55": [3.34, 6.13, 5.99], "O56": [4.64, 10.45, 12.72], "O57": [8.07, -0.23, 9.7], "O58": [1.12, 7.19, -2.17], "O59": [-1.34, 3.92, 7.62], "O60": [4.84, 0.87, 9.53], "O61": [8.77, 12.58, -2.27], "O62": [6.22, 11.8, -0.82], "O63": [7.95, -0.48, 4.18], "O64": [2.14, -0.45, 10.26], "O65": [5.45, 3.62, 5.12], "O66": [0.21, 10.73, 9.99], "O67": [8.89, 9.77, 1.45], "O68": [9.02, -2.04, 2.27], "O69": [4.41, 5.65, 3.75], "O70": [6.64, -0.77, 1.62], "O71": [-0.5, 9.56, 14.3], "O72": [-0.48, 2.97, 0.3], "O73": [-2.44, 10.33, 10.89], "O74": [-2.66, 11.1, 14.05], "O75": [-1.06, 5.86, 9.65], "O76": [9.3, 0.35, 1.03], "O77": [1.97, 3.11, 1.66], "O78": [3.4, 3.76, 6.96], "O79": [1.06, 7.68, 15.47], "O80": [2.87, 8.23, 11.2], "O81": [6.25, 12.9, 6.28], "W82": [-1.37, 7.89, 5.78], "W83": [4.08, 8.39, 9.59], "W84": [7.8, 10.71, 0.57], "W85": [3.86, 4.46, 5.2], "W86": [0.3, 6.44, 8.84], "W87": [5.02, 11.34, 6.17], "W88": [3.14, 0.95, 10.46], "W89": [7.45, 0.43, 5.83], "W90": [0.37, 7.89, 13.74], "W91": [-0.54, 11.38, 13.96], "W92": [6.66, 1.11, 9.43], "W93": [7.64, 9.24, 4.65], "W94": [8.11, -0.36, 2.34], "W95": [3.12, 11.07, 13.69], "W96": [0.65, 2.07, 1.54], "W97": [-1.53, 11.64, 10.33], "W98": [1.44, 4.02, 11.14], "W99": [1.84, 3.31, 7.85], "W100": [6.46, 2.58, 3.63], "W101": [1.38, 9.58, 10.7], "W102": [4.5, 9.05, 0.44], "W103": [3.37, 8.0, 5.96], "W104": [5.62, 11.82, 9.71], "W105": [3.34, 6.47, 12.02], "W106": [5.26, 7.28, 3.53], "W107": [-3.26, 12.57, 14.91], "W108": [5.8, 0.74, 13.03], "Li109": [0.01, 5.59, 0.82]}}, "gap_in_hse06_ev": 3.94, "gap_in_r2scan_ev": 2.89, "levels": [{"charges": "+1/0", "above_valence_edge_in_hse06_ev": 3.41, "below_conduction_edge_in_hse06_ev": 0.53, "above_valence_edge_in_r2scan_ev": 2.69, "notes_on_hse06": ["Here a carrier lies mainly on the film's atoms beyond the defect's first neighbours at charge 0, in a trap that the film has anyway or that the defect made."]}], "states_in_hse06": [{"charge": "+1", "unpaired_electrons": 0, "lowest_of_the_charges_tried_at_fermi_levels": "below 3.41 eV", "formation_energy_in_r2scan_ev": -5.29, "correction_included_in_hse06_ev": 0.13, "bonds_of_the_added_Li": "O at 1.83, O at 2.02, O at 2.03 Å", "unpaired_electrons_tried_in_either_method": [0], "starts": {"HSE06": 2, "r²SCAN": 13}, "largest_force_ev_per_angstrom": 0.032, "relaxed_positions_of_atoms_that_moved_over_0.15_angstrom": {"O7": [0.38, 8.61, 11.94], "O23": [2.53, 3.77, 4.32], "O45": [3.58, 10.42, 1.09], "O50": [4.61, 7.9, 1.78], "O51": [3.25, -2.27, 14.85], "O58": [1.2, 7.06, -2.2], "O65": [5.32, 3.62, 5.02], "O71": [-0.5, 9.47, 14.17], "Li109": [-4.62, 0.59, 2.96]}}, {"charge": "0", "unpaired_electrons": 1, "carriers": "some trapped elsewhere in the film", "lowest_of_the_charges_tried_at_fermi_levels": "above 3.41 eV", "formation_energy_in_r2scan_ev": -2.6, "bonds_of_the_added_Li": "O at 1.85, O at 2.11, O at 2.15, O at 2.24 Å", "atoms_with_most_spin": [{"atom": "W107", "spin": 0.59, "from_the_added_atom_angstrom": 4.4, "bonds": "O at 1.81, O at 1.89, O at 1.91, O at 1.95, O at 2.03, O at 2.21 Å"}], "other_minima": [{"uncorrected_energy_over_this_in_hse06_ev": 0.06, "unpaired_electrons": 1}], "unpaired_electrons_tried_in_either_method": [1], "starts": {"HSE06": 3, "r²SCAN": 25}, "largest_force_ev_per_angstrom": 0.022, "relaxed_positions_of_atoms_that_moved_over_0.15_angstrom": {"O23": [2.53, 3.77, 4.32], "O25": [6.19, 9.58, 0.53], "O45": [3.52, 10.45, 1.06], "O50": [4.56, 7.92, 1.8], "O54": [-1.06, 12.43, 15.28], "O65": [5.32, 3.65, 5.01], "Li109": [-4.76, 0.7, 2.94]}}]}